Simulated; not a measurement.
{"formula": "CrP5O15", "space_group": "P2_1/m", "property": "Bader charges", "method": {"name": "r²SCAN+U+rVV10 (U = 1 eV on Cr), with Bader's analysis of the density", "program": "our DFT code", "known_error": "In our tests on over 100 crystals, our DFT code's and VASP's mean charges of an element differed by 0.01 e in the median, and by about 0.3 e at most, in perchlorates, where our DFT code's match a calculation with all the electrons."}, "notes": ["Sites are numbered by element in the order of the structure's list, and are given only where an element's atoms differ by 0.05 e or more.", "A Bader charge is not an oxidation state: in a salt it's usually smaller, and in an alloy it also counts how the atoms share the space.", "Our own script averages the atoms' charges, and gives any maximum of the density on a bond between two like atoms of a non-metal or metalloid to those atoms.", "The remaining notes are on the crystal's structure and ground state.", "r²SCAN+U+rVV10 can choose the wrong magnetic order, or give one to a crystal that really has none."], "caution": "The crystal's structure or ground state is in some doubt; see the notes after the results.", "values": {"mean_charges_e": {"Cr": 2.18, "P": 3.87, "O": -1.44}, "charges_of_unlike_sites_e": {"P1": 3.86, "P2": 3.85, "P3": 3.9, "O1": -1.11, "O2": -1.59, "O3": -1.18, "O4": -1.35, "O5": -1.58, "O6": -1.43, "O7": -1.42, "O8": -1.46, "O9": -1.6}, "mean_basin_volumes_Å3": {"Cr": 6.8, "P": 2.9, "O": 16.5}}, "structure": {"cell": {"a": 5.022, "b": 13.369, "c": 8.662, "beta": 102.58}, "sites": [["Cr", "2a", 0, 0, 0], ["P", "2e", -0.0541, 0.25, 0.5128], ["P", "4f", 0.1658, 0.572, 0.6851], ["P", "4f", 0.5055, 0.6396, 0.9858], ["O", "2e", 0.1291, 0.25, 0.6749], ["O", "2e", 0.5511, 0.25, 0.9646], ["O", "2e", 0.6591, 0.25, 0.5365], ["O", "4f", -0.0196, 0.532, 0.7901], ["O", "4f", 0.0125, 0.16, 0.4089], ["O", "4f", 0.1914, 0.1227, 0.9769], ["O", "4f", 0.286, 0.5011, 0.5931], ["O", "4f", 0.3422, 0.5711, 0.066], ["O", "4f", 0.3976, 0.6392, 0.8011]], "relaxed_in": "r²SCAN+U+rVV10 (U = 1 eV on Cr)", "starting_structure": "a calculated one from the Materials Project"}, "ground_state": {"method": "r²SCAN+U+rVV10", "program": "our DFT code", "energy_above_hull_meV_per_atom": 117, "magnetic_order": "ferrimagnetic", "kind_of_order_is_decided_in_this_method": false}, "notes_on_the_results": {"notes": ["The basins leave out 5% of the cell, where the density is under 0.001 electrons per bohr³.", "The remaining notes are on the crystal's structure and ground state.", "The crystal's relaxation moved far from the starting structure.", "The magnetic order is undecided, since the lowest states are too close to rank with confidence.", "In our tests on oxides of tetravalent or pentavalent Cr, so narrow a gap in r²SCAN with a U was typically a quarter of HSE06's. So it may be several times too narrow, though the only one that we could set against measurement was too wide."]}, "run_times": {"this_property": ["Our DFT code, r²SCAN+U+rVV10 single point with Bader charges (42 atoms, 160 k-points, spin-polarised): 4.4 min on 16 vCPUs (Intel Xeon)."]}}